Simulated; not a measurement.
{"formula": "K3Pu3SbSe8", "space_group": "R-3m", "property": "electric field gradients and quadrupole couplings", "method": {"name": "r²SCAN+rVV10", "program": "dft", "known_error": "In our tests on 74 crystals, none a known magnet or with a U, 83 quadrupole couplings lay typically 10% from the measured ones, but small ones can be far off, and in four salts with nearly degenerate d orbitals Fe's Mössbauer splittings were mostly 1.6 to 3 times too large."}, "notes": ["The gradients are for atoms at rest. Vzz is the tensor's principal value of largest size. A coupling is the size of eQVzz/h, for the isotope's tabulated quadrupole moment Q (Stone, IAEA, INDC(NDS)-0833, 2021). A site's number counts its element's sites in the structure's order.", "Spin–orbit coupling is left out, which can move the gradients at and beside Pu and Sb. In our tests it moved some heavy elements' by next to nothing, and Bi's in Bi₂Se₃ by over half.", "The gradients are those of the magnetic state, whose order, uneven filling of the orbitals or slight distortion can give a site a gradient or an asymmetry that the structure's symmetry forbids. Where it makes a site's atoms differ, the largest is given. An NQR line leaves out the hyperfine field of that order, which would split it.", "The remaining notes are on the crystal's structure and ground state.", "A partly filled 5f shell has several states in r²SCAN, and a calculation can end in one that is up to 0.1 eV per atom above the lowest, with another gap and another ranking of the magnetic orders.", "r²SCAN+rVV10 can give a metal moments that are too large, or that the real one lacks, and can choose the wrong order."], "caution": "Some of these results are doubtful; see the notes after them.", "values": {"sites": {"K": {"Vzz_1e21_V_per_m2": -1.23, "asymmetry": 0.23, "isotope": "39K", "quadrupole_coupling_size_MHz": 1.8, "highest_NQR_line_MHz": 0.908}, "Pu": {"Vzz_1e21_V_per_m2": null}, "Sb": {"Vzz_1e21_V_per_m2": -4.2, "asymmetry": 0.0, "Vzz_axis": "along c", "isotope": "121Sb", "quadrupole_coupling_size_MHz": 55.1, "highest_NQR_line_MHz": 16.5}, "Se1": {"Vzz_1e21_V_per_m2": -0.86, "asymmetry": 0.0}, "Se2": {"Vzz_1e21_V_per_m2": 13.3, "asymmetry": 0.01}}}, "structure": {"cell": {"a": 8.452, "c": 22.655}, "sites": [["K", "9d", 0.5, 0, 0.5], ["Pu", "9e", 0.5, 0, 0], ["Sb", "3a", 0, 0, 0], ["Se", "6c", 0, 0, 0.2632], ["Se", "18h", 0.1671, 0.8329, 0.5991]], "relaxed_in": "r²SCAN+rVV10", "starting_structure": "a calculated one from the Alexandria database"}, "ground_state": {"method": "r²SCAN+rVV10", "program": "dft", "energy_above_hull_meV_per_atom": 18, "magnetic_order": "ferromagnetic", "kind_of_order_is_decided_in_this_method": false}, "notes_on_the_results": {"notes": ["In 10²¹ V/m², Vzz comes out as +14.5 (asymmetry 0.60) at Pu. That isn't given as a value, since the f shell may be partly filled, and this calculation can't be relied on for which of its orbitals are filled.", "By Löwdin's projections, Sb's p orbital along the axis of Vzz holds 0.82 electrons, and the two across it 0.76 each on average. These counts move charge from anions to cations, so they compare only between sites with like neighbours, and to about 0.03 electron. In our tests an imbalance of under 0.2 electron followed the gradient poorly.", "At K, Se1 and Se2, a coarser mesh of k-points may change the gradient by up to a quarter, or by 0.04 × 10²¹ V/m² where it is small.", "The remaining notes are on the crystal's structure and ground state.", "The ground state's moments on plutonium are the spins alone, without the orbital moments that spin–orbit coupling brings. The real moments on plutonium, and their order, may be quite different, or they may vanish.", "The magnetic order is undecided, since the lowest states are too close to rank with confidence.", "The ground state's Fermi level lies less than 0.1 eV below a gap of about 0.4 eV, with 1 hole between them for every 15 atoms. r²SCAN puts the filled 5f levels of plutonium too high and the empty ones too low, which can close a gap, and then makes its magnetic order unreliable."]}, "run_times": {"this_property": ["r²SCAN+rVV10 single point with electric field gradients, 2 runs (15 atoms, spin-polarised): 2.3 min (6×6×6 k-mesh) and 4.6 min (432 k-points) on 16 vCPUs (Intel Xeon).", "r²SCAN+rVV10 single point (15 atoms, 256 k-points, spin-polarised): 2.5 min on 16 vCPUs (Intel Xeon).", "Together these used 2.5 vCPU-hours."]}}